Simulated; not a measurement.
{"series": "the step X–H + H′₂ → X–H′ + HH′ (X is the site's own atom), at the dangling bonds in a stack of amorphous HfO₂ on monolayer WSe₂", "what_changes": "the site", "about": "These values are gathered from the members' own records, and the series may have further members that aren't given here. A pair of members is compared in the methods that have both. The methods disagree on it if two put it in opposite orders, each by more than any stated margin, and it's otherwise too close to tell if one is within that margin. Signs are counted likewise. A percentage is null where the mean size is within the margin. Agreement between methods doesn't show that they're right.", "quantities": [{"quantity": "the barrier from the start, in eV", "methods_and_checks": ["Plane-wave PAW DFT, with waves that fade out about a cutoff of 510 eV and end at 561, the one k-point (¼, ¼, ¼) and 0.01 eV of Gaussian smearing. A learned potential proposed each route, and r²SCAN and HSE06 each relaxed its ends and its elastic band, unless a member's note says otherwise. The other hybrids are single points on HSE06's path, and the other functionals on r²SCAN's. Each member has its own lowest route, so the partner atoms can differ, as well as what the series changes. A route has a start and an end. Each is this route's own local minimum, with the reactants or the products side by side, and their lowest form can lie well under it. In this stack r²SCAN has rVV10 and HSE06 has D3(BJ), and the others have no dispersion. Against 10 measured activation energies of H₂'s reaction with dangling bonds and of the H's loss, with zero-point terms, HSE06 was 0.35 eV off on average (16% of their size). That missed our marks, but beat predicting no change between like cases. The others' mean misses were: HISS 0.36 eV (17%), r²SCAN 0.39 eV (18%). At the Si and Ge of a channel, its barriers counted from H₂ in the gas were on average 0.33 eV too low (21%), and its energies to free an H atom 0.48 eV too high (18%). Some of the measured barriers count from H₂ dissolved in the oxide, which could move that first error by 0.1 eV (6%) either way. Those are all in Si, SiGe, SiC or SiO₂, and no other material's, passivant's or step's energy was checked."], "members": [{"member": "a dangling bond on O, backed by one Hf, at H205, 1.2 Å into the amorphous HfO₂ from interface 1, monolayer WSe₂ under amorphous HfO₂", "note": "In HSE06 the path passes a well of at least 0.35 eV, so it is more than one step, and only one of its tops was climbed. In r²SCAN the path passes a well of at least 0.40 eV, so it is more than one step, and only one of its tops was climbed. An H lies between its bonds at only one of HSE06's and r²SCAN's tops. So r²SCAN's zero-point terms may not suit the hybrids' barriers, and neither the hybrids' rates nor an isotope ratio is given.", "HSE06": 0.76, "HISS": 0.81, "r²SCAN": 0.75, "RPBE": 0.92}, {"member": "a dangling bond on O, backed by two Hf, at H210, 1.2 Å into the amorphous HfO₂ from interface 2, monolayer WSe₂ over amorphous HfO₂", "note": "In HSE06 and r²SCAN the program warned that an end may lie above its minimum, which would make the barrier from it too low. In HSE06 the path passes a well of at least 0.30 eV, so it is more than one step, and only one of its tops was climbed. In HSE06 the path dips at least 0.11 eV under its start on that side of the top, so the barrier from that dip is higher. In r²SCAN the path passes a well of at least 0.26 eV, so it is more than one step, and only one of its tops was climbed.", "HSE06": 1.02, "HISS": 1.19, "r²SCAN": 1.04, "RPBE": 1.03}], "agreement": {"margin": 0.05, "all methods": {"on_each_member's_sign": {"agree": 2, "disagree": 0}, "on_each_pair's_order": {"agree": 1, "disagree": 0}}, "HISS against HSE06": {"on_each_member's_sign": {"agree": 2, "disagree": 0}, "on_each_pair's_order": {"agree": 1, "disagree": 0}, "mean_difference": 0.11, "mean_absolute_difference_as_percent_of_the_mean_size": 12.4, "mean_absolute_difference_in_changes_between_members_as_percent_of_their_mean_size": 46.2}, "r²SCAN against HSE06": {"on_each_member's_sign": {"agree": 2, "disagree": 0}, "on_each_pair's_order": {"agree": 1, "disagree": 0}, "mean_difference": 0.005, "mean_absolute_difference_as_percent_of_the_mean_size": 1.7, "mean_absolute_difference_in_changes_between_members_as_percent_of_their_mean_size": 11.5}, "RPBE against HSE06": {"on_each_member's_sign": {"agree": 2, "disagree": 0}, "on_each_pair's_order": {"agree": 1, "disagree": 0}, "mean_difference": 0.085, "mean_absolute_difference_as_percent_of_the_mean_size": 9.6, "mean_absolute_difference_in_changes_between_members_as_percent_of_their_mean_size": 57.7}}}, {"quantity": "the reverse barrier, in eV", "methods_and_checks": ["Plane-wave PAW DFT, with waves that fade out about a cutoff of 510 eV and end at 561, the one k-point (¼, ¼, ¼) and 0.01 eV of Gaussian smearing. A learned potential proposed each route, and r²SCAN and HSE06 each relaxed its ends and its elastic band, unless a member's note says otherwise. The other hybrids are single points on HSE06's path, and the other functionals on r²SCAN's. Each member has its own lowest route, so the partner atoms can differ, as well as what the series changes. A route has a start and an end. Each is this route's own local minimum, with the reactants or the products side by side, and their lowest form can lie well under it. In this stack r²SCAN has rVV10 and HSE06 has D3(BJ), and the others have no dispersion. Against 10 measured activation energies of H₂'s reaction with dangling bonds and of the H's loss, with zero-point terms, HSE06 was 0.35 eV off on average (16% of their size). That missed our marks, but beat predicting no change between like cases. The others' mean misses were: HISS 0.36 eV (17%), r²SCAN 0.39 eV (18%). At the Si and Ge of a channel, its barriers counted from H₂ in the gas were on average 0.33 eV too low (21%), and its energies to free an H atom 0.48 eV too high (18%). Some of the measured barriers count from H₂ dissolved in the oxide, which could move that first error by 0.1 eV (6%) either way. Those are all in Si, SiGe, SiC or SiO₂, and no other material's, passivant's or step's energy was checked."], "members": [{"member": "a dangling bond on O, backed by one Hf, at H205, 1.2 Å into the amorphous HfO₂ from interface 1, monolayer WSe₂ under amorphous HfO₂", "note": "In HSE06 the path passes a well of at least 0.35 eV, so it is more than one step, and only one of its tops was climbed. In r²SCAN the path passes a well of at least 0.40 eV, so it is more than one step, and only one of its tops was climbed. An H lies between its bonds at only one of HSE06's and r²SCAN's tops. So r²SCAN's zero-point terms may not suit the hybrids' barriers, and neither the hybrids' rates nor an isotope ratio is given.", "HSE06": 0.76, "HISS": 0.81, "r²SCAN": 0.75, "RPBE": 0.92}, {"member": "a dangling bond on O, backed by two Hf, at H210, 1.2 Å into the amorphous HfO₂ from interface 2, monolayer WSe₂ over amorphous HfO₂", "note": "In HSE06 and r²SCAN the program warned that an end may lie above its minimum, which would make the barrier from it too low. In HSE06 the path passes a well of at least 0.30 eV, so it is more than one step, and only one of its tops was climbed. In HSE06 the path dips at least 0.11 eV under its start on that side of the top, so the barrier from that dip is higher. In r²SCAN the path passes a well of at least 0.26 eV, so it is more than one step, and only one of its tops was climbed.", "HSE06": 1.02, "HISS": 1.19, "r²SCAN": 1.04, "RPBE": 1.03}], "agreement": {"margin": 0.05, "all methods": {"on_each_member's_sign": {"agree": 2, "disagree": 0}, "on_each_pair's_order": {"agree": 1, "disagree": 0}}, "HISS against HSE06": {"on_each_member's_sign": {"agree": 2, "disagree": 0}, "on_each_pair's_order": {"agree": 1, "disagree": 0}, "mean_difference": 0.11, "mean_absolute_difference_as_percent_of_the_mean_size": 12.4, "mean_absolute_difference_in_changes_between_members_as_percent_of_their_mean_size": 46.2}, "r²SCAN against HSE06": {"on_each_member's_sign": {"agree": 2, "disagree": 0}, "on_each_pair's_order": {"agree": 1, "disagree": 0}, "mean_difference": 0.005, "mean_absolute_difference_as_percent_of_the_mean_size": 1.7, "mean_absolute_difference_in_changes_between_members_as_percent_of_their_mean_size": 11.5}, "RPBE against HSE06": {"on_each_member's_sign": {"agree": 2, "disagree": 0}, "on_each_pair's_order": {"agree": 1, "disagree": 0}, "mean_difference": 0.085, "mean_absolute_difference_as_percent_of_the_mean_size": 9.6, "mean_absolute_difference_in_changes_between_members_as_percent_of_their_mean_size": 57.7}}}, {"quantity": "the reaction energy, in eV", "methods_and_checks": ["Plane-wave PAW DFT, with waves that fade out about a cutoff of 510 eV and end at 561, the one k-point (¼, ¼, ¼) and 0.01 eV of Gaussian smearing. A learned potential proposed each route, and r²SCAN and HSE06 each relaxed its ends and its elastic band, unless a member's note says otherwise. The other hybrids are single points on HSE06's path, and the other functionals on r²SCAN's. Each member has its own lowest route, so the partner atoms can differ, as well as what the series changes. A route has a start and an end. Each is this route's own local minimum, with the reactants or the products side by side, and their lowest form can lie well under it. In this stack r²SCAN has rVV10 and HSE06 has D3(BJ), and the others have no dispersion. Against 10 measured activation energies of H₂'s reaction with dangling bonds and of the H's loss, with zero-point terms, HSE06 was 0.35 eV off on average (16% of their size). That missed our marks, but beat predicting no change between like cases. The others' mean misses were: HISS 0.36 eV (17%), r²SCAN 0.39 eV (18%). At the Si and Ge of a channel, its barriers counted from H₂ in the gas were on average 0.33 eV too low (21%), and its energies to free an H atom 0.48 eV too high (18%). Some of the measured barriers count from H₂ dissolved in the oxide, which could move that first error by 0.1 eV (6%) either way. Those are all in Si, SiGe, SiC or SiO₂, and no other material's, passivant's or step's energy was checked."], "members": [{"member": "a dangling bond on O, backed by one Hf, at H205, 1.2 Å into the amorphous HfO₂ from interface 1, monolayer WSe₂ under amorphous HfO₂", "note": "In HSE06 the path passes a well of at least 0.35 eV, so it is more than one step, and only one of its tops was climbed. In r²SCAN the path passes a well of at least 0.40 eV, so it is more than one step, and only one of its tops was climbed. An H lies between its bonds at only one of HSE06's and r²SCAN's tops. So r²SCAN's zero-point terms may not suit the hybrids' barriers, and neither the hybrids' rates nor an isotope ratio is given.", "HSE06": 0.0, "HISS": 0.0, "r²SCAN": 0.0, "RPBE": 0.0}, {"member": "a dangling bond on O, backed by two Hf, at H210, 1.2 Å into the amorphous HfO₂ from interface 2, monolayer WSe₂ over amorphous HfO₂", "note": "In HSE06 and r²SCAN the program warned that an end may lie above its minimum, which would make the barrier from it too low. In HSE06 the path passes a well of at least 0.30 eV, so it is more than one step, and only one of its tops was climbed. In HSE06 the path dips at least 0.11 eV under its start on that side of the top, so the barrier from that dip is higher. In r²SCAN the path passes a well of at least 0.26 eV, so it is more than one step, and only one of its tops was climbed.", "HSE06": 0.0, "HISS": 0.0, "r²SCAN": 0.0, "RPBE": 0.0}], "agreement": {"margin": 0.05, "all methods": {"on_each_member's_sign": {"agree": 0, "disagree": 0, "too_close_to_tell": 2}, "on_each_pair's_order": {"agree": 0, "disagree": 0, "too_close_to_tell": 1}}, "HISS against HSE06": {"on_each_member's_sign": {"agree": 0, "disagree": 0, "too_close_to_tell": 2}, "on_each_pair's_order": {"agree": 0, "disagree": 0, "too_close_to_tell": 1}, "mean_difference": 0.0, "mean_absolute_difference_as_percent_of_the_mean_size": null, "mean_absolute_difference_in_changes_between_members_as_percent_of_their_mean_size": null}, "r²SCAN against HSE06": {"on_each_member's_sign": {"agree": 0, "disagree": 0, "too_close_to_tell": 2}, "on_each_pair's_order": {"agree": 0, "disagree": 0, "too_close_to_tell": 1}, "mean_difference": 0.0, "mean_absolute_difference_as_percent_of_the_mean_size": null, "mean_absolute_difference_in_changes_between_members_as_percent_of_their_mean_size": null}, "RPBE against HSE06": {"on_each_member's_sign": {"agree": 0, "disagree": 0, "too_close_to_tell": 2}, "on_each_pair's_order": {"agree": 0, "disagree": 0, "too_close_to_tell": 1}, "mean_difference": 0.0, "mean_absolute_difference_as_percent_of_the_mean_size": null, "mean_absolute_difference_in_changes_between_members_as_percent_of_their_mean_size": null}}}, {"quantity": "the top's height over the separated reactants, with the site neutral, any molecule in the gas and any carrier at the band edge of monolayer WSe₂, in eV", "methods_and_checks": ["Plane-wave PAW DFT, with waves that fade out about a cutoff of 510 eV and end at 561, the one k-point (¼, ¼, ¼) and 0.01 eV of Gaussian smearing. A learned potential proposed each route, and r²SCAN and HSE06 each relaxed its ends and its elastic band, unless a member's note says otherwise. The other hybrids are single points on HSE06's path, and the other functionals on r²SCAN's. Each member has its own lowest route, so the partner atoms can differ, as well as what the series changes. A route has a start and an end. Each is this route's own local minimum, with the reactants or the products side by side, and their lowest form can lie well under it. In this stack r²SCAN has rVV10 and HSE06 has D3(BJ), and the others have no dispersion. Against 10 measured activation energies of H₂'s reaction with dangling bonds and of the H's loss, with zero-point terms, HSE06 was 0.35 eV off on average (16% of their size). That missed our marks, but beat predicting no change between like cases. The others' mean misses were: HISS 0.36 eV (17%), r²SCAN 0.39 eV (18%). At the Si and Ge of a channel, its barriers counted from H₂ in the gas were on average 0.33 eV too low (21%), and its energies to free an H atom 0.48 eV too high (18%). Some of the measured barriers count from H₂ dissolved in the oxide, which could move that first error by 0.1 eV (6%) either way. Those are all in Si, SiGe, SiC or SiO₂, and no other material's, passivant's or step's energy was checked."], "members": [{"member": "a dangling bond on O, backed by one Hf, at H205, 1.2 Å into the amorphous HfO₂ from interface 1, monolayer WSe₂ under amorphous HfO₂", "note": "In HSE06 the path passes a well of at least 0.35 eV, so it is more than one step, and only one of its tops was climbed. In r²SCAN the path passes a well of at least 0.40 eV, so it is more than one step, and only one of its tops was climbed. An H lies between its bonds at only one of HSE06's and r²SCAN's tops. So r²SCAN's zero-point terms may not suit the hybrids' barriers, and neither the hybrids' rates nor an isotope ratio is given.", "HSE06": 0.58, "HISS": 0.81, "r²SCAN": 0.61, "RPBE": 1.29}, {"member": "a dangling bond on O, backed by two Hf, at H210, 1.2 Å into the amorphous HfO₂ from interface 2, monolayer WSe₂ over amorphous HfO₂", "note": "In HSE06 and r²SCAN the program warned that an end may lie above its minimum, which would make the barrier from it too low. In HSE06 the path passes a well of at least 0.30 eV, so it is more than one step, and only one of its tops was climbed. In HSE06 the path dips at least 0.11 eV under its start on that side of the top, so the barrier from that dip is higher. In r²SCAN the path passes a well of at least 0.26 eV, so it is more than one step, and only one of its tops was climbed.", "HSE06": 1.17, "HISS": 1.52, "r²SCAN": 1.24, "RPBE": 1.73}], "agreement": {"margin": 0.05, "all methods": {"on_each_member's_sign": {"agree": 2, "disagree": 0}, "on_each_pair's_order": {"agree": 1, "disagree": 0}}, "HISS against HSE06": {"on_each_member's_sign": {"agree": 2, "disagree": 0}, "on_each_pair's_order": {"agree": 1, "disagree": 0}, "mean_difference": 0.29, "mean_absolute_difference_as_percent_of_the_mean_size": 33.1, "mean_absolute_difference_in_changes_between_members_as_percent_of_their_mean_size": 20.3}, "r²SCAN against HSE06": {"on_each_member's_sign": {"agree": 2, "disagree": 0}, "on_each_pair's_order": {"agree": 1, "disagree": 0}, "mean_difference": 0.05, "mean_absolute_difference_as_percent_of_the_mean_size": 5.7, "mean_absolute_difference_in_changes_between_members_as_percent_of_their_mean_size": 6.8}, "RPBE against HSE06": {"on_each_member's_sign": {"agree": 2, "disagree": 0}, "on_each_pair's_order": {"agree": 1, "disagree": 0}, "mean_difference": 0.635, "mean_absolute_difference_as_percent_of_the_mean_size": 72.6, "mean_absolute_difference_in_changes_between_members_as_percent_of_their_mean_size": 25.4}}}]}